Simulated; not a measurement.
{"formula": "Cu2Au8Sn", "space_group": "Cmmm", "property": "Mössbauer parameters", "of": {"nucleus": "197Au"}, "method": {"name": "r²SCAN", "program": "dft", "known_error": "Those of linear gold(I) were 11 to 38% too small, and those of square-planar gold(III) up to 1.9 mm/s off, most of all where the measured one is near zero."}, "notes": ["Spin–orbit coupling is left out, which can move the gradients at and beside Au and Sn. In our tests it moved some heavy elements' by next to nothing, and Bi's in Bi₂Se₃ by over half."], "caution": "Some of these results are doubtful; see the notes after them.", "structure": {"cell": {"a": 8.281, "b": 11.184, "c": 4.149}, "sites": [["Cu", "4i", 0, 0.1104, 0], ["Au", "4h", 0.1652, 0, 0.5], ["Au", "4j", 0, 0.2442, 0.5], ["Au", "8p", 0.1792, 0.3614, 0], ["Sn", "2c", 0.5, 0, 0.5]], "relaxed_in": "r²SCAN", "starting_structure": "a calculated one from the Alexandria database"}, "values": {"sites": {"Au1": {"isomer_shift_mm_per_s": null, "quadrupole_splitting_mm_per_s": 0.73, "Vzz_1e21_V_per_m2": 6.81, "asymmetry": 0.26, "Vzz_axis": "along b"}, "Au2": {"isomer_shift_mm_per_s": null, "quadrupole_splitting_mm_per_s": 1.29, "Vzz_1e21_V_per_m2": 11.2, "asymmetry": 0.75, "Vzz_axis": "along a"}, "Au3": {"isomer_shift_mm_per_s": null, "quadrupole_splitting_mm_per_s": -0.95, "Vzz_1e21_V_per_m2": -8.95, "asymmetry": 0.01, "Vzz_axis": "at 40° to its shortest bond (to Cu)"}}}, "ground_state": {"method": "r²SCAN", "program": "dft", "energy_above_hull_meV_per_atom": 71, "magnetic_order": "none"}, "notes_on_the_results": {"notes": ["The parameters are for atoms at rest. Velocities are for the γ ray of 77.3 keV. The splitting has the sign of eQVzz, for the ground level's tabulated quadrupole moment Q of +547 mb (Stone, IAEA, INDC(NDS)-0833, 2021). A site's number counts its element's sites in the structure's order.", "At Au1 the isomer shift comes out as +0.60 mm/s.", "At Au1, a coarser mesh of k-points changes the quadrupole splitting by 0.06 mm/s.", "At Au2 the isomer shift comes out as +0.79 mm/s.", "At Au3 the isomer shift comes out as +0.42 mm/s.", "By Löwdin's projections in the DFT code, Au1's d orbitals hold 9.73 electrons, and dxy + dx²−y² − (dxz + dyz)/2 − dz² is −0.05, with z along the axis of Vzz; Au2's d orbitals hold 9.76 electrons, and dxy + dx²−y² − (dxz + dyz)/2 − dz² is −0.06, with z along the axis of Vzz; Au3's d orbitals hold 9.75 electrons, and dxy + dx²−y² − (dxz + dyz)/2 − dz² is 0.00, with z along the axis of Vzz. These counts move charge from anions to cations, so they compare only between sites with like neighbours, and to about 0.03 electron. A positive imbalance makes Vzz more positive, but uneven p orbitals, which aren't counted, often outweigh it.", "The isomer shift is against a source in Pt, from the density at the nucleus by a straight line that is fitted to the measured shifts of 12 sites. It misses those by nearly a fifth of their range, so the shift isn't given as a value."]}, "run_times": {"this_property": ["r²SCAN single point with electric field gradients (11 atoms, 960 k-points): 3.2 min on 4 vCPUs (Intel Xeon).", "r²SCAN single point with electric field gradients on a coarser k-mesh as a check (11 atoms, 432 k-points): 29 s on 4 vCPUs (Intel Xeon).", "r²SCAN single point (11 atoms, 432 k-points): 1.9 min on 4 vCPUs (Intel Xeon).", "Together these used 23 vCPU-minutes."]}}